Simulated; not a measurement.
{"formula": "NaLaRu2O8", "space_group": "P1", "property": "electric field gradients and quadrupole couplings", "method": {"name": "r²SCAN", "program": "dft", "known_error": "In our tests on 74 crystals, none a known magnet or with a U, 83 quadrupole couplings lay typically 10% from the measured ones, but small ones can be far off, and in four salts with nearly degenerate d orbitals Fe's Mössbauer splittings were mostly 1.6 to 3 times too large."}, "notes": ["The gradients are for atoms at rest. Vzz is the tensor's principal value of largest size. A coupling is the size of eQVzz/h, for the isotope's tabulated quadrupole moment Q (Stone, IAEA, INDC(NDS)-0833, 2021). A site's number counts its element's sites in the structure's order.", "The gradients are those of the magnetic state, whose order, uneven filling of the orbitals or slight distortion can give a site a gradient or an asymmetry that the structure's symmetry forbids. Where it makes a site's atoms differ, the largest is given. An NQR line leaves out the hyperfine field of that order, which would split it.", "The remaining notes are on the crystal's structure and ground state.", "r²SCAN can choose the wrong magnetic order, or give one to a crystal that really has none."], "caution": "Some of these results are doubtful; see the notes after them.", "values": {"sites": {"Na": {"Vzz_1e21_V_per_m2": 0.63, "asymmetry": 0.22, "Vzz_axis": "at 72° to its shortest bond (to O)", "isotope": "23Na", "quadrupole_coupling_size_MHz": 1.58, "highest_NQR_line_MHz": 0.794}, "La": {"Vzz_1e21_V_per_m2": 9.96, "asymmetry": 0.32, "isotope": "139La", "quadrupole_coupling_size_MHz": 49.6, "highest_NQR_line_MHz": 10.5}, "Ru1": {"Vzz_1e21_V_per_m2": 8.13, "asymmetry": 0.85, "isotope": "101Ru", "quadrupole_coupling_size_MHz": 90.4, "highest_NQR_line_MHz": 24.5}, "Ru2": {"Vzz_1e21_V_per_m2": 11.3, "asymmetry": 0.55, "isotope": "101Ru", "quadrupole_coupling_size_MHz": 126, "highest_NQR_line_MHz": 35.9}, "O1": {"Vzz_1e21_V_per_m2": 9.95, "asymmetry": 0.83, "isotope": "17O", "quadrupole_coupling_size_MHz": 6.16, "highest_NQR_line_MHz": 1.67}, "O2": {"Vzz_1e21_V_per_m2": 9.09, "asymmetry": 0.08, "isotope": "17O", "quadrupole_coupling_size_MHz": 5.63, "highest_NQR_line_MHz": 1.69}, "O3": {"Vzz_1e21_V_per_m2": 9.24, "asymmetry": 0.15, "isotope": "17O", "quadrupole_coupling_size_MHz": 5.72, "highest_NQR_line_MHz": 1.71}, "O4": {"Vzz_1e21_V_per_m2": 9.3, "asymmetry": 0.52, "isotope": "17O", "quadrupole_coupling_size_MHz": 5.76, "highest_NQR_line_MHz": 1.65}, "O5": {"Vzz_1e21_V_per_m2": 9.91, "asymmetry": 0.95, "isotope": "17O", "quadrupole_coupling_size_MHz": 6.13, "highest_NQR_line_MHz": 1.64}, "O6": {"Vzz_1e21_V_per_m2": 9.69, "asymmetry": 0.52, "isotope": "17O", "quadrupole_coupling_size_MHz": 6.0, "highest_NQR_line_MHz": 1.72}, "O7": {"Vzz_1e21_V_per_m2": 9.28, "asymmetry": 0.68, "isotope": "17O", "quadrupole_coupling_size_MHz": 5.74, "highest_NQR_line_MHz": 1.6}, "O8": {"Vzz_1e21_V_per_m2": 9.39, "asymmetry": 0.46, "isotope": "17O", "quadrupole_coupling_size_MHz": 5.81, "highest_NQR_line_MHz": 1.68}}}, "structure": {"cell": {"a": 5.103, "b": 5.423, "c": 6.794, "alpha": 111.37, "beta": 110.34, "gamma": 94}, "sites": [["Na", "1a", 0, 0, 0], ["La", "1a", 0.2381, 0.7355, 0.4747], ["Ru", "1a", 0.4701, 0.483, 0.9494], ["Ru", "1a", 0.7572, 0.2695, 0.5321], ["O", "1a", 0.1699, 0.5852, 0.7816], ["O", "1a", 0.3115, 0.4495, 0.1408], ["O", "1a", 0.4026, 0.0518, 0.3477], ["O", "1a", 0.5244, 0.1514, 0.8354], ["O", "1a", 0.6243, 0.5465, 0.6893], ["O", "1a", 0.7875, 0.7268, 0.1459], ["O", "1a", 0.8645, 0.3185, 0.3286], ["O", "1a", 0.9181, 0.0335, 0.6304]], "relaxed_in": "r²SCAN", "starting_structure": "a calculated one from the Alexandria database"}, "ground_state": {"method": "r²SCAN", "program": "dft", "energy_above_hull_meV_per_atom": 42, "magnetic_order": "antiferromagnetic"}, "notes_on_the_results": {"notes": ["Where the asymmetry is near 1, Vzz's sign and axis say little.", "The remaining notes are on the crystal's structure and ground state.", "The crystal's relaxation began in space group I-4 with 12 atoms in the primitive cell, and didn't keep that symmetry.", "Without a U, the gap in r²SCAN of a compound with moments on an open d shell can be several times too narrow.", "The ground state leaves out spin–orbit coupling, which is strong on Ru, and can change or remove the moments, and with them the order and any gap."]}, "run_times": {"this_property": ["r²SCAN single point with electric field gradients (24 atoms, 128 k-points, spin-polarised): 68 s on 16 vCPUs (Intel Xeon)."]}}